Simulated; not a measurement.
{"formula": "InSb3", "space_group": "Amm2", "property": "plasma frequency and Fermi velocity", "method": {"name": "r²SCAN+rVV10", "program": "The DFT code and BoltzTraP2 26.3.1", "known_error": "In our tests on 28 metals, its plasma frequencies missed the measured ones by 13% in the median and were mostly too high, most of all in the magnets Fe and FeSn, at 1.7 and 2.6 times the measured."}, "notes": ["BoltzTraP2 interpolated the bands from 768 irreducible k-points. The sums over the Fermi surface are at 300 K, without spin–orbit coupling. The plasma frequency is Drude's, unscreened. All electrons are taken to have one mean free path λ, which isn't calculated. Correlations that make electrons heavier are left out."], "structure": {"cell": {"a": 6.012, "b": 6.025, "c": 6.515}, "sites": [["In", "2a", 0, 0, 0], ["Sb", "2a", 0, 0, 0.4454], ["Sb", "2b", 0.5, 0, 0.4939], ["Sb", "2b", 0.5, 0, 0.9285]], "relaxed_in": "r²SCAN+rVV10", "starting_structure": "a calculated one from the Alexandria database"}, "values": {"plasma_frequency_eV": 4.87, "rms_fermi_velocity_1e5_m_per_s": 10.2, "resistivity_times_mean_free_path_1e-16_ohm_m2": 23.9, "lowest_plasma_frequency_eV": 2.8, "highest_plasma_frequency_eV": 6.94, "resistivity_times_mean_free_path_along_best_axis_1e-16_ohm_m2": 13.0, "resistivity_times_mean_free_path_along_worst_axis_1e-16_ohm_m2": 53.1}, "ground_state": {"method": "r²SCAN+rVV10", "program": "dft", "energy_above_hull_meV_per_atom": 81, "magnetic_order": "none"}, "notes_on_the_results": {"notes": ["The plasma frequency is 6.94 eV along a, 3.89 along b and 2.80 along c, with a root mean square of 4.87. On their own k-mesh, these sums have 0.26 states per eV and atom at the Fermi level.", "The resistivity times λ is 13.0 × 10⁻¹⁶ Ω m² along a, 33.2 along b and 53.1 along c, with a harmonic mean of 23.9.", "The remaining notes are on the crystal's structure and ground state.", "Another structure of this formula, one built by analogy with a form of InP₃, in space group R-3m, lies 6 meV per atom below the crystal."]}, "run_times": {"this_property": ["r²SCAN+rVV10 single point with band energies (4 atoms, 392 k-points, bands at 123 k-points): 13 s on 4 vCPUs (Intel Xeon).", "r²SCAN+rVV10 single point with band energies, 4 runs (4 atoms, 392 k-points): from 7 s (bands at 320 k-points) to 13 s (bands at 768 k-points) on 16 vCPUs (Intel Xeon), summing to 38 s.", "BoltzTraP2, band interpolation and Boltzmann transport, 3 runs (4 atoms): from 11 s (3 bands, 123 irreducible k-points) to 14 s (4 bands, 288 irreducible k-points) on 4 vCPUs (Intel Xeon), summing to 37 s.", "Together these used 13 vCPU-minutes."]}}